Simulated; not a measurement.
{"title": "Si₂H₆(g) → SiH₃* + SiH₃*, at two bonded surface atoms (bare In and bare P) on InP(111)A-2×2", "sort": "dissociative adsorption", "process": "epitaxy on InP from the vapour, or its doping, pretreatment or contamination", "equation": "Si₂H₆(g) → SiH₃* + SiH₃*", "surface": "InP(111)A-2×2: one In vacancy in each 2×2 unit. It is clean. The site is two bonded surface atoms (In and P), which are bare. In the equation, * marks a group on the surface.", "molecules": ["disilane"], "series": [{"series": "dissociative adsorption, as the face changes (reaction: Si₂H₆(g) → SiH₃* + SiH₃*; crystal: InP; cover of the other sites: none)", "what_changes": "the face", "here": "(111)A-2×2, at two bonded surface atoms (bare In and bare P)"}, {"series": "dissociative adsorption, as the reaction changes (crystal: InP; face: (111)A-2×2; cover of the other sites: none; at two bonded surface atoms (bare In and bare P))", "what_changes": "the reaction", "here": "Si₂H₆(g) → SiH₃* + SiH₃*"}, {"series": "dissociative adsorption, as the crystal changes (reaction: Si₂H₆(g) → SiH₃* + SiH₃*; face: (111)A-2×2; cover of the other sites: none; site: two bonded surface atoms)", "what_changes": "the crystal", "here": "InP, at two bonded surface atoms (bare In and bare P)"}], "method": {"slab": "The slab has 8 atomic layers, and was built at the bulk's r²SCAN+rVV10 lattice constants. Its lowest two layers are held, as is the underside's ending of H on three dangling bonds in four. The top's reconstruction and cover were chosen, and weren't tested against others. For this record DFT relaxed all but the 33 held atoms of the slab's 102 (In₄₅P₄₈H₉), in a periodic cell of 14.42 by 14.42 Å at 60° (1.80 nm²) that is 30 Å high.", "dft": "Plane-wave PAW DFT in our DFT code, with a cutoff of 510 eV (around which the plane waves fade out), a 2×2 mesh of k-points shifted from Γ by 0.5 and 0.5 of a step, Gaussian smearing of 0.02 eV and a dipole correction. Each gas is one molecule in a box, at the same cutoff. Structures were converged on r²SCAN+rVV10's own forces, to 0.03 eV/Å unless a doubt says otherwise, by our optimiser, in which a learned potential only chooses the next point. Each energy is then a single point with a search for lower electronic states, magnetic ones included. The values in HSE06-D3(BJ), rev-vdW-DF2, RPBE and ωB97M-V are such single points on r²SCAN+rVV10's structures, and not those methods' own minima or saddles. RPBE has no dispersion term, so can put a state that dispersion binds, as it does a large adsorbed molecule, far too high.", "search": "Paths were searched with the potential PET-MAD (PET-MAD-S 1.6, learned from r²SCAN without spin), with D3(BJ) added. From 2 choices of reacting atoms it relaxed 109 poses with the bonds half made, tried to climb from 18 of them to saddles, and drove the bonds from 10 other starts, and found 21 paths, repeats included. The choices were of these sorts: SiH₃ goes to the In atom and SiH₃ to the P atom; SiH₃ goes to the P atom and SiH₃ to the In atom. 5 of the lowest paths were then tried in DFT. The record gives one that runs downhill from the gas if there is one, and otherwise the lowest, preferring those without side reactions. Each saddle has a negative curvature in DFT, and was followed down on both sides. A lower path, or another reaction altogether, may exist. Any barrier between the gas and the path's start wasn't searched for in DFT.", "zero_point_terms": "They are harmonic, from the vibrations of 14 atoms at and around the reacting bonds, with all the others held. Each is for r²SCAN+rVV10's own states, and needn't suit a method whose value is between others.", "warnings": "The optimiser's points go through the program's interface for dynamics, which can warn of a trajectory's energy whenever the search jumps to an unrelated structure. A real change of electronic state at a given structure shows against its single point, and is then listed as a doubt."}, "known_errors": ["This sort of step missed our check against measurements. Against 3 measured activation energies of hydrides' and HCl's sticking on Si(001) and Ge(001), with zero-point terms added and the lowest of our mechanisms for each, r²SCAN+rVV10 was off by 0.33 eV on average (98% of their mean size), and too low in each. On the same structures the error was 0.26 eV (77%) in HSE06-D3(BJ), 0.21 eV (62%) in rev-vdW-DF2, 0.19 eV (57%) in RPBE. An apparent activation energy of sticking is only a rough measure of the saddle's energy from the gas.", "In 94 random steps of this kind, a second search with two to four times the tries found a path more than 0.1 eV lower, or one with no barrier, in 6, where barriers averaged 1.0 eV. Six slower ones hadn't ended, and neither search can find a mechanism that wasn't among its routes.", "On our structures, mostly of non-metals, VASP's single points repeated 133 of r²SCAN+rVV10's barriers to 0.008 eV on average (1% of their mean size), and 159 reaction energies to 0.012 eV (1%). A finer k-mesh moved such values by under 0.01 eV on average (under 1%), and by 0.17 eV at most.", "Energies are electronic ones, extrapolated to no smearing, with no zero-point, thermal or entropy terms and no spin–orbit coupling. They hold for this slab and coverage, and the slab's size wasn't varied for this case."], "reacting_bonds": {"site_and_mechanism": "SiH₃ goes to the In atom and SiH₃ to the P atom", "bonds_to_form": ["Si103–In4", "Si104–P13"], "bonds_to_break": ["Si103–Si104"]}, "outcome": "One saddle was found on the path.", "values": [{"quantity": "barrier", "definition": "The energy of the saddle less that of the path's start.", "eV": {"r²SCAN+rVV10": 1.34, "HSE06-D3(BJ)": 1.31, "rev-vdW-DF2": 1.34, "RPBE": 1.51, "ωB97M-V": 1.58}, "agreement": "The slab's 4 methods with dispersion span 0.27 eV, or 20% of r²SCAN+rVV10's value.", "zero_point_term_to_add_eV": {"r²SCAN+rVV10": -0.03}}, {"quantity": "saddle's energy from the gas", "definition": "The energy of the saddle less that of the reactants apart. It's negative where the saddle lies below the gas's level.", "eV": {"r²SCAN+rVV10": 0.94, "HSE06-D3(BJ)": 0.74, "rev-vdW-DF2": 1.0, "RPBE": 1.74, "ωB97M-V": 1.08}, "agreement": "The slab's 4 methods with dispersion agree on the sign, and span 0.34 eV, or 36% of r²SCAN+rVV10's value. RPBE, without dispersion, has the same sign as r²SCAN+rVV10.", "zero_point_term_to_add_eV": {"r²SCAN+rVV10": 0.0}}, {"quantity": "reverse barrier", "definition": "The energy of the saddle less that of the path's end.", "eV": {"r²SCAN+rVV10": 1.45, "HSE06-D3(BJ)": 1.49, "rev-vdW-DF2": 1.36, "RPBE": 1.46, "ωB97M-V": 1.66}, "agreement": "The slab's 4 methods with dispersion span 0.30 eV, or 21% of r²SCAN+rVV10's value.", "zero_point_term_to_add_eV": {"r²SCAN+rVV10": -0.04}}, {"quantity": "largest rise", "definition": "Each method's own largest rise from one state to a later one, between the reactants and the products, among the states that it calculated. In r²SCAN+rVV10 it's from the path's start to the saddle.", "eV": {"r²SCAN+rVV10": 1.34, "HSE06-D3(BJ)": 1.31, "rev-vdW-DF2": 1.34, "RPBE": 1.74, "ωB97M-V": 1.58}, "agreement": "The slab's 4 methods with dispersion span 0.27 eV, or 20% of r²SCAN+rVV10's value.", "zero_point_term_to_add_eV": {"r²SCAN+rVV10": -0.03}}, {"quantity": "adsorption energy", "definition": "The energy of the path's start less that of the reactants apart. It's negative where the gas binds, before it reacts. Only places near the reacting sites were searched.", "eV": {"r²SCAN+rVV10": -0.4, "HSE06-D3(BJ)": -0.57, "rev-vdW-DF2": -0.34, "RPBE": 0.23, "ωB97M-V": -0.49}, "agreement": "The slab's 4 methods with dispersion agree on the sign, and span 0.23 eV, or 57% of r²SCAN+rVV10's value. RPBE, without dispersion, has the opposite sign to r²SCAN+rVV10.", "zero_point_term_to_add_eV": {"r²SCAN+rVV10": 0.03}}, {"quantity": "reaction energy", "definition": "The energy of the path's end less that of the reactants apart. It's negative where the step releases energy. The product is the minimum in which this path ends, and may not be the lowest.", "eV": {"r²SCAN+rVV10": -0.51, "HSE06-D3(BJ)": -0.75, "rev-vdW-DF2": -0.36, "RPBE": 0.28, "ωB97M-V": -0.58}, "agreement": "The slab's 4 methods with dispersion agree on the sign, and span 0.39 eV, or 76% of r²SCAN+rVV10's value. RPBE, without dispersion, has the opposite sign to r²SCAN+rVV10.", "zero_point_term_to_add_eV": {"r²SCAN+rVV10": 0.04}}, {"quantity": "reaction energy to the lowest product found", "definition": "The same equation's energy, to the lowest product of a separate search over sites and conformers, which a learned potential proposed and DFT relaxed. No path to that product was calculated. This case's series take this value. Its route or site, before it relaxed: SiH₃ goes to the In atom and SiH₃ to the P atom. In it In4 is bonded to P17, Si103, P13 and P14; P13 is bonded to Si104, In3, In4 and In25; Si103 is bonded to H108, H110, H109 and In4; Si104 is bonded to H106, H107, H105 and P13.", "eV": {"r²SCAN+rVV10": -0.59, "HSE06-D3(BJ)": -0.83, "rev-vdW-DF2": -0.43, "RPBE": 0.22, "ωB97M-V": -0.68}, "agreement": "The slab's 4 methods with dispersion agree on the sign, and span 0.40 eV, or 68% of r²SCAN+rVV10's value. RPBE, without dispersion, has the opposite sign to r²SCAN+rVV10."}], "rate_constants": {"about": "log₁₀ of rates in s⁻¹ over one saddle at one site, by harmonic transition-state theory. Each takes its method's energies, and r²SCAN+rVV10's quantum vibrations of the atoms that the zero-point terms cover, with those under 50 cm⁻¹ raised to that. The spread is that of the methods with dispersion. It isn't the whole error, since tunnelling, other paths, anharmonic motion and the other atoms' entropy are left out. None is given where a barrier is too low for the theory, or from a molecule that the method binds by under 3kT. They haven't been checked against measurements, and aren't rates of growth or etching.", "tables": [{"of": "From the gas over the saddle. It's for a free site and an ideal gas at 1 Torr, and holds while adsorbed molecules mostly desorb again. None is given where they would mostly fill the site.", "rates": [{"celsius": 400, "log10_per_second": {"r²SCAN+rVV10": -5.8, "HSE06-D3(BJ)": -4.3, "rev-vdW-DF2": -6.2, "RPBE": -11.8, "ωB97M-V": -6.8}, "spread_in_decades": 2.5}, {"celsius": 550, "log10_per_second": {"r²SCAN+rVV10": -4.4, "HSE06-D3(BJ)": -3.1, "rev-vdW-DF2": -4.7, "RPBE": -9.3, "ωB97M-V": -5.2}, "spread_in_decades": 2.1}, {"celsius": 700, "log10_per_second": {"r²SCAN+rVV10": -3.4, "HSE06-D3(BJ)": -2.3, "rev-vdW-DF2": -3.7, "RPBE": -7.5, "ωB97M-V": -4.1}, "spread_in_decades": 1.8}]}, {"of": "From the path's start over the saddle. The molecule can desorb instead, so this doesn't rank gases by how readily they react.", "rates": [{"celsius": 400, "log10_per_second": {"r²SCAN+rVV10": 1.9, "HSE06-D3(BJ)": 2.2, "rev-vdW-DF2": 1.9, "RPBE": null, "ωB97M-V": 0.2}, "spread_in_decades": 2.0}, {"celsius": 550, "log10_per_second": {"r²SCAN+rVV10": 3.7, "HSE06-D3(BJ)": 3.9, "rev-vdW-DF2": 3.7, "RPBE": null, "ωB97M-V": 2.3}, "spread_in_decades": 1.6}, {"celsius": 700, "log10_per_second": {"r²SCAN+rVV10": 5.0, "HSE06-D3(BJ)": 5.1, "rev-vdW-DF2": 5.0, "RPBE": null, "ωB97M-V": 3.8}, "spread_in_decades": 1.3}]}, {"of": "Backwards from the path's end over the saddle.", "rates": [{"celsius": 400, "log10_per_second": {"r²SCAN+rVV10": 1.5, "HSE06-D3(BJ)": 1.2, "rev-vdW-DF2": 2.2, "RPBE": 1.5, "ωB97M-V": -0.1}, "spread_in_decades": 2.3}, {"celsius": 550, "log10_per_second": {"r²SCAN+rVV10": 3.5, "HSE06-D3(BJ)": 3.2, "rev-vdW-DF2": 4.0, "RPBE": 3.4, "ωB97M-V": 2.2}, "spread_in_decades": 1.8}, {"celsius": 700, "log10_per_second": {"r²SCAN+rVV10": 4.8, "HSE06-D3(BJ)": 4.6, "rev-vdW-DF2": 5.3, "RPBE": 4.8, "ωB97M-V": 3.7}, "spread_in_decades": 1.6}]}]}, "states": {"about": "All of these are r²SCAN+rVV10's, unless a key names another method. An atom's number is its place in the cell, and a bonded neighbour is any atom within about 1.3 times the sum of the covalent radii, which at a saddle can be a mere contact. Energies count from the surface before the step, with any arriving gas far away. An imaginary wavenumber is from DFT's curvature along a direction that the optimiser's model gave, so its size is a lower limit. Stiff vibrations are the harmonic ones above 1300 cm⁻¹, of the atoms around the reacting bonds alone. Bader's charges are left out where their basins were doubtful, and on a slab with covalent bonds between like atoms, where their signs can mislead. Löwdin's are on another scale, and are too positive by the electrons that their orbitals miss, as their mean shows. A slab's gap and edges are those of the whole thin slab at its k-points, surface states and underside included, so they aren't the material's own. Those points omit Γ, so they can overstate even the slab's gap, and serve only to compare states. Where a molecule has no bound empty level, its LUMO is a state of its box. The dipole is the whole cell's, and is positive where its positive end is on top.", "in_order": [{"state": "the surface before the step", "is": "a minimum", "bonded_neighbours_Å": {"In4": "P13 2.50, P17 2.50, P14 2.59", "P13": "In3 2.50, In4 2.50, In25 2.60"}, "bader_charges_e": {"In4": 0.82, "P13": -0.75}, "loewdin_charges_e": {"In4": 0.4, "P13": -0.28, "mean of all atoms": 0.03}, "gap_eV": {"r²SCAN+rVV10": 1.49, "HSE06-D3(BJ)": 1.88}, "band_edges_from_the_vacuum_eV": {"r²SCAN+rVV10": {"highest_filled": -4.51, "lowest_empty": -3.02}, "HSE06-D3(BJ)": {"highest_filled": -4.69, "lowest_empty": -2.81}}, "dipole_e_Å": 0.15}, {"state": "the arriving gas", "is": "a molecule of Si₂H₆", "lengths_Å": {"Si103–Si104": 2.34}, "stiff_vibrations_per_cm": [2209, 2214, 2215, 2216, 2224, 2225], "bonded_neighbours_Å": {"Si103": "H108 1.48, H109 1.48, H110 1.48, Si104 2.34", "Si104": "H107 1.48, H106 1.48, H105 1.48, Si103 2.34"}, "loewdin_charges_e": {"Si103": 0.4, "Si104": 0.4, "mean of all atoms": 0.05}, "homo_lumo_gap_eV": {"r²SCAN+rVV10": 7.19, "HSE06-D3(BJ)": 7.45}}, {"state": "the path's start", "is": "a minimum", "energy_eV": -0.4, "lengths_Å": {"Si103–In4": 4.12, "Si104–P13": 3.56, "Si103–Si104": 2.35}, "stiff_vibrations_per_cm": [2121, 2177, 2189, 2201, 2206, 2239], "bonded_neighbours_Å": {"In4": "P13 2.50, P17 2.50, P14 2.59", "P13": "In4 2.50, In3 2.51, In25 2.58", "Si103": "H109 1.49, H108 1.49, H110 1.50, Si104 2.35", "Si104": "H107 1.48, H106 1.49, H105 1.49, Si103 2.35"}, "loewdin_charges_e": {"In4": 0.39, "P13": -0.31, "Si103": 0.4, "Si104": 0.39, "mean of all atoms": 0.03}, "gap_eV": {"r²SCAN+rVV10": 1.49, "HSE06-D3(BJ)": 1.88}, "dipole_e_Å": 0.19}, {"state": "the saddle", "is": "a saddle", "energy_eV": 0.94, "lengths_Å": {"Si103–In4": 2.98, "Si104–P13": 2.49, "Si103–Si104": 2.59}, "angles_deg": {"Si104–Si103–In4": 72, "Si103–Si104–P13": 84}, "imaginary_wavenumber_per_cm": 260, "stiff_vibrations_per_cm": [1988, 2023, 2063, 2162, 2191, 2216], "bonded_neighbours_Å": {"In4": "P17 2.51, P13 2.53, P14 2.61, Si103 2.98", "P13": "Si104 2.49, In3 2.52, In4 2.53, In25 2.59", "Si103": "H109 1.49, H110 1.51, H108 1.51, Si104 2.59, In4 2.98", "Si104": "H106 1.48, H107 1.49, H105 1.52, P13 2.49, Si103 2.59"}, "bader_charges_e": {"In4": 0.88, "P13": -0.94, "Si103": 1.74, "Si104": 2.31, "sum over the atoms from the gas": -0.07}, "loewdin_charges_e": {"In4": 0.36, "P13": -0.28, "Si103": 0.27, "Si104": 0.5, "mean of all atoms": 0.03}, "gap_eV": {"r²SCAN+rVV10": 1.34, "HSE06-D3(BJ)": 1.77}, "dipole_e_Å": -0.07}, {"state": "the path's end", "is": "a minimum", "energy_eV": -0.51, "lengths_Å": {"Si103–In4": 2.59, "Si104–P13": 2.25, "Si103–Si104": 3.84}, "stiff_vibrations_per_cm": [2161, 2174, 2181, 2191, 2229, 2252], "bonded_neighbours_Å": {"In4": "P17 2.53, P13 2.63, P14 2.63, Si103 2.59", "P13": "Si104 2.25, In3 2.53, In4 2.63, In25 2.63", "Si103": "H109 1.49, H110 1.49, H108 1.49, In4 2.59", "Si104": "H107 1.48, H106 1.48, H105 1.49, P13 2.25"}, "bader_charges_e": {"In4": 0.77, "P13": -1.23, "Si103": 1.91, "Si104": 2.64, "sum over the atoms from the gas": 0.4}, "loewdin_charges_e": {"In4": 0.23, "P13": -0.26, "Si103": 0.27, "Si104": 0.53, "mean of all atoms": 0.03}, "gap_eV": {"r²SCAN+rVV10": 1.51, "HSE06-D3(BJ)": 1.91}, "dipole_e_Å": -0.12}]}, "structures": {"about": "Positions in Å of the reacting groups and the atoms that hold them, with the vacuum along +z. The slab is periodic in its plane, so two bonded atoms may be printed a cell apart. The minima and saddles are r²SCAN+rVV10's.", "the path's start": "In3 13.13 2.23 17.82; In4 9.79 4.16 17.78; P13 10.66 1.82 17.67; P14 7.21 4.16 17.61; P17 10.66 6.50 17.72; In25 10.79 2.05 15.10; Si103 11.72 2.66 21.10; Si104 9.73 1.40 21.08; H105 9.31 1.22 22.50; H106 8.66 2.15 20.38; H107 9.94 0.08 20.46; H108 11.55 3.98 20.43; H109 12.20 2.92 22.49; H110 12.83 1.96 20.39", "the saddle": "In3 13.24 2.28 17.87; In4 9.80 4.37 18.08; P13 10.75 2.06 17.64; P14 7.23 4.21 17.66; P17 10.69 6.68 17.68; In25 10.76 1.98 15.05; Si103 11.26 3.71 20.59; Si104 9.83 1.66 19.93; H105 10.03 1.78 21.43; H106 8.42 2.05 19.71; H107 10.05 0.19 19.79; H108 12.05 4.87 20.03; H109 10.88 4.08 21.98; H110 12.36 2.68 20.68", "the path's end": "In3 13.32 2.29 17.86; In4 9.69 4.55 18.50; P13 10.80 2.30 17.72; P14 7.24 4.21 17.61; P17 10.72 6.70 17.66; In25 10.72 2.01 15.11; Si103 9.48 4.77 21.07; Si104 10.17 1.28 19.63; H105 11.05 1.92 20.64; H106 8.77 1.69 19.94; H107 10.33 -0.18 19.73; H108 8.81 6.07 21.35; H109 8.69 3.72 21.77; H110 10.82 4.84 21.74"}, "run_times": ["relaxations with the learned potential PET-MAD and D3(BJ) (102 atoms): 43 s on 8 vCPUs (AMD EPYC).", "search for the step's paths with the learned potential PET-MAD and D3(BJ) (110 atoms): 2,453 s on 16 vCPUs (AMD EPYC).", "r²SCAN+rVV10 relaxation in our DFT code, with the learned potential PET-MAD choosing the steps, 5 runs (102 to 110 atoms): 49 to 154 s each on 16 vCPUs (AMD EPYC, Intel Xeon).", "r²SCAN+rVV10 single point in our DFT code, with a search for lower electronic states, 8 runs (102 to 110 atoms): 159 to 526 s each on 16 vCPUs (AMD EPYC, AMD EPYC 9755, Intel Xeon, Intel Xeon Platinum 8488C).", "r²SCAN+rVV10 relaxation of a molecule in our DFT code, with the learned potential PET-MAD choosing the steps (8 atoms): 16 s on 8 vCPUs (AMD EPYC).", "r²SCAN+rVV10 single point of a molecule in our DFT code, with a search for lower electronic states (8 atoms): 25 s on 8 vCPUs (AMD EPYC).", "r²SCAN+rVV10 search for saddles and their ends in our DFT code, with the learned potential PET-MAD choosing the steps (110 atoms): 2,151 s on 16 vCPUs (AMD EPYC).", "search for the lowest product with the learned potential PET-MAD and D3(BJ) (110 atoms): 362 s on 16 vCPUs (AMD EPYC).", "rev-vdW-DF2 single point in our DFT code, with a search for lower electronic states, 2 runs (102 to 110 atoms): 98 to 105 s each on 16 vCPUs (AMD EPYC).", "RPBE single point in our DFT code, with a search for lower electronic states, 2 runs (102 to 110 atoms): 91 to 106 s each on 16 vCPUs (AMD EPYC).", "HSE06-D3(BJ) single point in our DFT code, with a search for lower electronic states (110 atoms): 46 s on one H100.", "ωB97M-V single point in our DFT code, with a search for lower electronic states (110 atoms): 120 s on one H100.", "rev-vdW-DF2 single point of a molecule in our DFT code, with a search for lower electronic states (8 atoms): 11 s on 8 vCPUs (AMD EPYC).", "RPBE single point of a molecule in our DFT code, with a search for lower electronic states (8 atoms): 6 s on 8 vCPUs (AMD EPYC).", "HSE06-D3(BJ) single point of a molecule in our DFT code, with a search for lower electronic states (8 atoms): 13 s on 8 vCPUs (AMD EPYC).", "ωB97M-V single point of a molecule in our DFT code, with a search for lower electronic states (8 atoms): 54 s on 8 vCPUs (AMD EPYC).", "HSE06-D3(BJ) single point in our DFT code, with a search for lower electronic states (102 atoms): 28 s on one H200.", "ωB97M-V single point in our DFT code, with a search for lower electronic states (102 atoms): 105 s on one H200.", "rev-vdW-DF2 single points on 3 structures in our DFT code, with a search for lower electronic states (110 atoms): 908 s on 16 vCPUs (Intel Xeon).", "RPBE single points on 3 structures in our DFT code, with a search for lower electronic states (110 atoms): 757 s on 16 vCPUs (Intel Xeon).", "HSE06-D3(BJ) single points on 3 structures in our DFT code, with a search for lower electronic states (110 atoms): 93 s on one H100.", "ωB97M-V single points on 3 structures in our DFT code, with a search for lower electronic states (110 atoms): 338 s on one H100.", "r²SCAN+rVV10 force constants by finite differences in our DFT code, 4 runs (102 to 110 atoms): 668 to 3,710 s each on 16 vCPUs (AMD EPYC, Intel Xeon).", "r²SCAN+rVV10 force constants by finite differences in our DFT code (8 atoms): 80 s on 8 vCPUs (AMD EPYC)."]}